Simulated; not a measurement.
{"formula": "C13H10NO2P", "space_group": "C2", "property": "spin–orbit splittings at the band edges", "method": {"name": "r²SCAN with spin–orbit coupling", "program": "dft", "known_error": "In our tests on 11 semiconductors with no atom heavier than tellurium, r²SCAN's split-off energies were typically 5% under the measured ones (in Carrier and Wei, arXiv:cond-mat/0403409), while its gaps are usually too narrow, and its spin splittings have had only one test against measurement (Sakano et al., arXiv:1205.3005)."}, "notes": ["The bands, and so the gap, were made self-consistent with spin–orbit coupling, with no atom moved.", "Coordinates of k are in the reciprocal axes of the conventional cell.", "The remaining notes are on the crystal's structure and ground state.", "In a crystal of molecules, the gap in r²SCAN+rVV10 was typically 35 to 45% narrower than by G₀W₀ in our tests."], "structure": {"cell": {"a": 16.283, "b": 8.394, "c": 8.261, "beta": 96.28}, "sites": [["C", "4c", 0.0054, 0, 0.2801], ["C", "4c", 0.0378, 0.2761, 0.7363], ["C", "4c", 0.0563, 0.1145, 0.7526], ["C", "4c", 0.0435, 0.3198, 0.3099], ["C", "4c", 0.0742, 0.4852, 0.3387], ["C", "4c", 0.0872, 0.0442, 0.3254], ["C", "4c", 0.1056, 0.205, 0.3383], ["C", "4c", 0.1216, 0.7049, 0.9136], ["C", "4c", 0.1586, 0.7591, 0.063], ["C", "4c", 0.1622, 0.7197, 0.7746], ["C", "4c", 0.2222, 0.3424, 0.0621], ["C", "4c", 0.2367, 0.8285, 0.0753], ["C", "4c", 0.2407, 0.7885, 0.787], ["H", "4c", 0.01, 0.8747, 0.7275], ["H", "4c", 0.0853, 0.3668, 0.7567], ["H", "4c", 0.0605, 0.6523, 0.9028], ["H", "4c", 0.1194, 0.077, 0.7885], ["H", "4c", 0.1345, 0.9542, 0.3524], ["H", "4c", 0.1262, 0.7471, 0.1701], ["H", "4c", 0.1323, 0.6802, 0.6577], ["H", "4c", 0.1612, 0.3959, 0.0527], ["H", "4c", 0.1901, 0.5885, 0.4064], ["H", "4c", 0.2352, 0.3699, 0.8073], ["P", "4c", 0.203, 0.3023, 0.3871], ["O", "4c", 0.0326, 0.6061, 0.3252], ["O", "4c", 0.2459, 0.7598, 0.4583], ["N", "4c", 0.1584, 0.4829, 0.3835]], "relaxed_in": "r²SCAN+rVV10", "starting_structure": "a measured one from the Crystallography Open Database"}, "values": {"r²SCAN_gap_without_the_coupling_eV": 3.63, "r²SCAN_gap_with_the_coupling_eV": 3.63, "valence_top_at": "zone-boundary point k = (0.5, 0.5, −0.5)", "conduction_bottom_at": "zone-boundary point k = (0.5, 0.5, 0)", "valence_spin_splitting_meV": 0, "valence_spin_splitting_coefficient_α_eV_Å": "under 0.05", "conduction_spin_splitting_meV": 0, "conduction_spin_splitting_coefficient_α_eV_Å": "under 0.05"}, "ground_state": {"method": "r²SCAN+rVV10", "program": "dft", "energy_above_hull_meV_per_atom": 202, "magnetic_order": "none"}, "notes_on_the_results": {"notes": ["Without the coupling, neither edge is a threefold level that lies clear of the other bands, so no split-off energy is given.", "Spins at the valence edge: the band's two branches lie within 1 meV of each other. Near the zone-boundary point k = (0.5, 0.5, −0.5) they have no splitting that is linear in k, or one with a coefficient under 0.05 eV Å.", "Spins at the conduction edge: the band's two branches lie within 1 meV of each other. Near the zone-boundary point k = (0.5, 0.5, 0) they have no splitting that is linear in k, or one with a coefficient under 0.05 eV Å."]}, "run_times": {"this_property": ["r²SCAN single point, 2 runs (54 atoms): 11 s (24 k-points) and 21 s (80 k-points) on 16 vCPUs (AMD EPYC).", "r²SCAN single point with band energies, 2 runs (54 atoms, 24 k-points): 23 s (bands at 48 k-points) and 31 s (bands at 52 k-points) on 16 vCPUs (AMD EPYC).", "r²SCAN+SOC single point with band energies (54 atoms, 24 k-points, with a search for the band edges over many further k-points): 2.0 min on 16 vCPUs (AMD EPYC).", "Together these used 55 vCPU-minutes."]}}